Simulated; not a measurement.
{"material": "GaS on PbFI", "family": "stacked monolayers of unlike semiconductors", "design": {"first": "PbFI", "second": "GaS"}, "what": "The band offsets of one monolayer on another. The barrier for an electron is the second sheet's conduction edge less the first's, and for a hole the first's valence edge less the second's. Where a sheet's two faces are of different elements, the one named last faces the other sheet. A polar sheet's free structure may be given either way up. No sheet's stability was tested. Structures are Cartesian, in Å.", "method": "Each free sheet is relaxed in r²SCAN+rVV10 within its structure type, after a rough relaxation in PBEsol. Its band edges against the vacuum are HSE06's, with r²SCAN's shift by spin–orbit coupling. A slightly strained common cell, relaxed in r²SCAN+rVV10, adds the dipole that joining makes. It stands for a twisted or incommensurate stack, on which the spacing and binding depend. The sheets' mixing of states and screening of each other are left out, as are excitons, and an alloy is one ordered cell. All is in VASP, without spin polarisation.", "check_against_measurements": {"summary": "No barrier for electrons was scored against a measurement in this family. Five between dichalcogenides of Mo, W or Pt were missed by 0.07 eV on average (Baranowski 2017, Li 2021, Catanzaro 2023, Zhao 2024, Zhang 2025). The one that was found for another sheet, from MoS₂ into BN, is converted from two measurements for holes that disagree (Xing 2020, Huberich 2026), and the calculation is 1.3 eV under their mean. The barrier for holes failed its check, mostly through doubtful measurements that it missed by up to 2.8 eV, as from WSe₂ into SnS₂ (Zribi 2019). It was 0.4 to 0.5 eV too small into BN from three dichalcogenides (Ulstrup 2019, Sushko 2020, Magorrian 2022), and 0.4 too large from MoSe₂ into PbI₂ (Xiao 2020). From WS₂ into GaS it is 0.97 eV, against 0.58 for stoichiometric GaS and 0.92 for a sulphur-poor film (Lu 2021). The least change below is a guess from those misses. No binding energy was checked.", "properties": {"barrier for electrons": {"bar": "unchecked", "least_change_taken_as_resolved": "0.6 eV"}}, "failed": {"barrier for holes": "an error in a change of 1.12 eV, against a bar of 0.35 and 1.07 for predicting no change, mostly through three doubtful measurements among nine"}}, "caution": "Some of these results are doubtful; see the notes after them.", "first": {"name": "PbFI", "formula": "PbIF", "structure_type": "square, like PbFCl", "edges_against_the_facing_vacuum_eV": {"r2SCAN": {"valence": -6.856, "conduction": -4.096}, "HSE06": {"valence": -7.173, "conduction": -3.957}, "HSE06_with_spin_orbit_shift": {"valence": -6.892, "conduction": -4.119}}, "edges_in_this_cell's_zone": ["0.31 Å⁻¹ from Γ", "Γ"], "gap_eV": 2.774, "least_direct_gap_eV": 3.157, "vacuum_rise_from_far_to_facing_side_eV": 0.0, "before_relaxing": {"symbols": ["I", "Pb", "F", "F", "Pb", "I"], "cell": [[3.944, 0.0, 0.0], [0.0, 3.944, 0.0], [0.0, 0.0, 20.2392]], "positions": [[0.0, 1.972, 7.0], [1.972, 0.0, 8.89], [0.0, 0.0, 10.1196], [1.972, 1.972, 10.1196], [0.0, 1.972, 11.3492], [1.972, 0.0, 13.2392]]}, "relaxed": {"symbols": ["I", "Pb", "F", "F", "Pb", "I"], "cell": [[4.173174, 0.0, 0.0], [0.0, 4.173174, 0.0], [0.0, 0.0, 20.123695]], "positions": [[0.0, 2.086587, 7.0], [2.086587, 0.0, 8.608933], [0.0, 0.0, 10.061847], [2.086587, 2.086587, 10.061847], [0.0, 2.086587, 11.514761], [2.086587, 0.0, 13.123695]]}}, "second": {"name": "GaS", "formula": "GaS", "structure_type": "like GaSe, with pairs of bonded cations", "edges_against_the_facing_vacuum_eV": {"r2SCAN": {"valence": -6.477, "conduction": -3.628}, "HSE06": {"valence": -6.811, "conduction": -3.51}, "HSE06_with_spin_orbit_shift": {"valence": -6.807, "conduction": -3.509}}, "edges_in_this_cell's_zone": ["0.34 Å⁻¹ from Γ", "M"], "gap_eV": 3.297, "least_direct_gap_eV": 3.82, "vacuum_rise_from_far_to_facing_side_eV": 0.0, "before_relaxing": {"symbols": ["S", "Ga", "Ga", "S"], "cell": [[3.4958, 0.0, 0.0], [-1.7479, 3.027452, 0.0], [0.0, 0.0, 18.517846]], "positions": [[0.0, 2.018301, 7.0], [0.0, 0.0, 8.038923], [0.0, 0.0, 10.478923], [0.0, 2.018301, 11.517846]]}, "relaxed": {"symbols": ["S", "Ga", "Ga", "S"], "cell": [[3.574396, 0.0, 0.0], [-1.787198, 3.095518, 0.0], [0.0, 0.0, 18.595889]], "positions": [[-0.0, 2.063679, 7.0], [-0.0, 0.0, 8.078039], [-0.0, 0.0, 10.51785], [-0.0, 2.063679, 11.595889]]}}, "alignment": "type II, with electrons in PbFI and holes in GaS, 2.66 eV apart", "barriers_from_first_into_second_eV": {"electron": 0.634, "hole": -0.111}, "stack": {"principal_strains": [[0.0248, -0.0238], [0.0257, -0.0231]], "spacing_A": 3.641, "rigid_binding_meV_per_A2": 10.85, "rise_of_second_sheet_by_the_dipole_eV": 0.025, "before_relaxing": {"symbols": ["I", "Pb", "F", "F", "Pb", "I", "I", "Pb", "F", "F", "Pb", "I", "I", "Pb", "F", "F", "Pb", "I", "I", "Pb", "F", "F", "Pb", "I", "I", "Pb", "F", "F", "Pb", "I", "I", "Pb", "F", "F", "Pb", "I", "I", "Pb", "F", "F", "Pb", "I", "S", "Ga", "Ga", "S", "S", "Ga", "Ga", "S", "S", "Ga", "Ga", "S", "S", "Ga", "Ga", "S", "S", "Ga", "Ga", "S", "S", "Ga", "Ga", "S", "S", "Ga", "Ga", "S", "S", "Ga", "Ga", "S", "S", "Ga", "Ga", "S", "S", "Ga", "Ga", "S", "S", "Ga", "Ga", "S"], "cell": [[9.394441, 0.0, 0.0], [1.266895, 12.981444, 0.0], [0.0, 0.0, 28.256584]], "positions": [[8.105287, 7.417968, 7.0], [7.034701, 10.199706, 8.608933], [8.957303, 9.27246, 10.061847], [6.182685, 8.345214, 10.061847], [8.105287, 7.417968, 11.514761], [7.034701, 10.199706, 13.123695], [6.401254, 3.708984, 7.0], [5.330668, 6.490722, 8.608933], [7.25327, 5.563476, 10.061847], [4.478652, 4.63623, 10.061847], [6.401254, 3.708984, 11.514761], [5.330668, 6.490722, 13.123695], [4.697221, 0.0, 7.0], [3.626635, 2.781738, 8.608933], [5.549237, 1.854492, 10.061847], [2.774619, 0.927246, 10.061847], [4.697221, 0.0, 11.514761], [3.626635, 2.781738, 13.123695], [4.260083, 9.27246, 7.0], [3.189497, 12.054198, 8.608933], [5.112099, 11.126952, 10.061847], [2.337481, 10.199706, 10.061847], [4.260083, 9.27246, 11.514761], [3.189497, 12.054198, 13.123695], [2.55605, 5.563476, 7.0], [1.485464, 8.345214, 8.608933], [3.408066, 7.417968, 10.061847], [0.633447, 6.490722, 10.061847], [2.55605, 5.563476, 11.514761], [1.485464, 8.345214, 13.123695], [0.852017, 1.854492, 7.0], [9.175872, 4.63623, 8.608933], [1.704033, 3.708984, 10.061847], [8.323856, 2.781738, 10.061847], [0.852017, 1.854492, 11.514761], [9.175872, 4.63623, 13.123695], [9.80932, 11.126952, 7.0], [7.471839, 0.927246, 8.608933], [0.0, 0.0, 10.061847], [7.886718, 12.054198, 10.061847], [9.80932, 11.126952, 11.514761], [7.471839, 0.927246, 13.123695], [7.417557, 8.824296, 21.256584], [8.178871, 10.791182, 20.178545], [8.178871, 10.791182, 17.738734], [7.417557, 8.824296, 16.660695], [7.926081, 5.283902, 21.256584], [8.687395, 7.250788, 20.178545], [8.687395, 7.250788, 17.738734], [7.926081, 5.283902, 16.660695], [8.434604, 1.743508, 21.256584], [9.195918, 3.710394, 20.178545], [9.195918, 3.710394, 17.738734], [8.434604, 1.743508, 16.660695], [4.116569, 10.004427, 21.256584], [4.877883, 11.971313, 20.178545], [4.877883, 11.971313, 17.738734], [4.116569, 10.004427, 16.660695], [4.625093, 6.464033, 21.256584], [5.386406, 8.430919, 20.178545], [5.386406, 8.430919, 17.738734], [4.625093, 6.464033, 16.660695], [5.133616, 2.923639, 21.256584], [5.89493, 4.890525, 20.178545], [5.89493, 4.890525, 17.738734], [5.133616, 2.923639, 16.660695], [6.909034, 12.36469, 21.256584], [6.403453, 1.350131, 20.178545], [6.403453, 1.350131, 17.738734], [6.909034, 12.36469, 16.660695], [1.324104, 7.644164, 21.256584], [2.085418, 9.61105, 20.178545], [2.085418, 9.61105, 17.738734], [1.324104, 7.644164, 16.660695], [1.832628, 4.103771, 21.256584], [2.593942, 6.070656, 20.178545], [2.593942, 6.070656, 17.738734], [1.832628, 4.103771, 16.660695], [2.341151, 0.563377, 21.256584], [3.102465, 2.530263, 20.178545], [3.102465, 2.530263, 17.738734], [2.341151, 0.563377, 16.660695], [10.210022, 11.184558, 21.256584], [0.31, 0.17, 20.178545], [0.31, 0.17, 17.738734], [10.210022, 11.184558, 16.660695]]}, "relaxed": {"symbols": ["I", "Pb", "F", "F", "Pb", "I", "I", "Pb", "F", "F", "Pb", "I", "I", "Pb", "F", "F", "Pb", "I", "I", "Pb", "F", "F", "Pb", "I", "I", "Pb", "F", "F", "Pb", "I", "I", "Pb", "F", "F", "Pb", "I", "I", "Pb", "F", "F", "Pb", "I", "S", "Ga", "Ga", "S", "S", "Ga", "Ga", "S", "S", "Ga", "Ga", "S", "S", "Ga", "Ga", "S", "S", "Ga", "Ga", "S", "S", "Ga", "Ga", "S", "S", "Ga", "Ga", "S", "S", "Ga", "Ga", "S", "S", "Ga", "Ga", "S", "S", "Ga", "Ga", "S", "S", "Ga", "Ga", "S"], "cell": [[9.394441, 0.0, 0.0], [1.266895, 12.981444, 0.0], [0.0, 0.0, 28.353078]], "positions": [[8.105464, 7.418023, 7.000543], [7.034767, 10.200256, 8.609178], [8.957012, 9.273223, 10.052888], [6.183755, 8.345114, 10.072333], [8.103598, 7.418437, 11.51558], [7.03294, 10.204924, 13.124685], [6.40135, 3.708994, 7.000626], [5.330555, 6.491016, 8.609238], [7.255083, 5.562949, 10.053045], [4.47874, 4.635593, 10.073503], [6.401453, 3.708332, 11.516425], [5.341202, 6.490322, 13.111092], [4.697292, 2.4e-05, 7.0], [3.626956, 2.780684, 8.608599], [5.548741, 1.854879, 10.053222], [2.77262, 0.927038, 10.072046], [4.699112, -0.001427, 11.518868], [3.62018, 2.780631, 13.127262], [4.260084, 9.272176, 7.000574], [3.189439, 12.05435, 8.609341], [5.112334, 11.126803, 10.053168], [2.337749, 10.2003, 10.071772], [4.25931, 9.274788, 11.516941], [3.187269, 12.050528, 13.127547], [2.556105, 5.563127, 7.000574], [1.485454, 8.345709, 8.609546], [3.407391, 7.417452, 10.05309], [10.028449, 6.489486, 10.073201], [2.55486, 5.562294, 11.515355], [1.488071, 8.353404, 13.11041], [0.85193, 1.854457, 7.000183], [9.175965, 4.635841, 8.608508], [1.704187, 3.708978, 10.053448], [8.323661, 2.781904, 10.07323], [0.853514, 1.85427, 11.51799], [9.181153, 4.632805, 13.124992], [9.809533, 11.126922, 7.000136], [7.472115, 0.926637, 8.609342], [0.00012, -0.000326, 10.053993], [7.887226, 12.054763, 10.071569], [9.81014, 11.126873, 11.518483], [7.465036, 0.922432, 13.123176], [7.415361, 8.839115, 21.35245], [8.179442, 10.776653, 20.274688], [8.179731, 10.777298, 17.832886], [7.415293, 8.830813, 16.762501], [7.920804, 5.297122, 21.350102], [8.690049, 7.234439, 20.275968], [8.687801, 7.232674, 17.842559], [7.916418, 5.30041, 16.76391], [8.431261, 1.757912, 21.349648], [9.200587, 3.697611, 20.274224], [9.200981, 3.698367, 17.836155], [8.434063, 1.762575, 16.766191], [4.11331, 10.020904, 21.351365], [4.879436, 11.958162, 20.272888], [4.880228, 11.956888, 17.833213], [4.112803, 10.015417, 16.751667], [4.624681, 6.478294, 21.352898], [5.39055, 8.417024, 20.275428], [5.389875, 8.418422, 17.838315], [4.616678, 6.478318, 16.778066], [5.131214, 2.937985, 21.353078], [5.896732, 4.874385, 20.276099], [5.897229, 4.874901, 17.842054], [5.134453, 2.940161, 16.761905], [6.904244, 12.379985, 21.349029], [6.404404, 1.336801, 20.275688], [6.403851, 1.337295, 17.837447], [6.904218, 12.380912, 16.755966], [1.321116, 7.65945, 21.35037], [2.091601, 9.597069, 20.274079], [2.090189, 9.597914, 17.833947], [1.318985, 7.651607, 16.779306], [1.830555, 4.116045, 21.352379], [2.601077, 6.055622, 20.277883], [2.599659, 6.052157, 17.84555], [1.830763, 4.120417, 16.75834], [2.337473, 0.578127, 21.350192], [3.108153, 2.517849, 20.273823], [3.107944, 2.518502, 17.835612], [2.339544, 0.583273, 16.762055], [10.205393, 11.197967, 21.347962], [0.313447, 0.155701, 20.273459], [0.314001, 0.15525, 17.833822], [10.204495, 11.198553, 16.749723]]}}, "notes_on_the_results": {"warnings": ["One barrier is too near zero for this method to settle the type of alignment."]}, "run_times": ["r²SCAN+rVV10 relaxation of a free sheet in VASP, on 8×8 k-points (6 atoms): 1,431 s on 16 vCPUs (AMD EPYC).", "r²SCAN and HSE06 bands of a free sheet in VASP, on 12×12 k-points (6 atoms): 859 s on 16 vCPUs (AMD EPYC).", "r²SCAN bands of a free sheet with spin–orbit coupling in VASP, on 24×24 k-points (6 atoms): 965 s on 16 vCPUs (AMD EPYC).", "r²SCAN+rVV10 relaxation of a free sheet in VASP, on 9×9 k-points (4 atoms): 364 s on 16 vCPUs (AMD EPYC).", "r²SCAN and HSE06 bands of a free sheet in VASP, on 18×18 k-points (4 atoms): 616 s on 16 vCPUs (AMD EPYC).", "r²SCAN bands of a free sheet with spin–orbit coupling in VASP, on 36×36 k-points (4 atoms): 1,015 s on 16 vCPUs (AMD EPYC).", "r²SCAN+rVV10 search for the stack's spacing in VASP, on 3×2 k-points (86 atoms): 2,707 s on 60 vCPUs (Intel Xeon).", "r²SCAN+rVV10 relaxation of the stack in VASP, on 3×2 k-points (86 atoms): 2,541 s on 60 vCPUs (AMD EPYC).", "r²SCAN+rVV10 energy and dipole of the stack in VASP, on 3×2 k-points (86 atoms): 1,082 s on 60 vCPUs (Intel Xeon).", "r²SCAN+rVV10 energy and dipole of the stack's lower sheet in VASP, on 3×2 k-points (42 atoms): 315 s on 60 vCPUs (Intel Xeon).", "r²SCAN+rVV10 energy and dipole of the stack's upper sheet in VASP, on 3×2 k-points (44 atoms): 682 s on 60 vCPUs (Intel Xeon)."]}